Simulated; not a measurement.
{"material": "amorphous SiO₂/largely crystalline HfO₂ with an oxide layer of Ra", "family": "dipole layers between amorphous silica and largely crystalline hafnia", "design": {"dopant": "Ra", "codopant": null, "share": 50}, "added_cations_1e14_per_cm2": {"Ra": 7.26}, "method": "Learned potentials made this structure. NEP89 quenched the two films, and PET-MAD relaxed them, and then, with every mass set to 25 u, melted the middle of the stack at 5000 K, held it at 3200 K for 4.5 ps, cooled it to 1400 K in 9 ps and then to 100 K, and relaxed it. r²SCAN at 500 eV (PAW, Γ point, dipole correction) then relaxed it for up to 12 steps, towards 0.12 eV/Å. Atoms tagged 0 stayed where the potentials put them, and those tagged 2 moved as one body. The undoped stacks' and crystalline oxides' values were calculated beforehand in the DFT code, with the same PAW files. A threshold shift is the vacuum step of a blank, which is the same stack with a layer of HfO₂, less this stack's.", "check_against_measurements": "This method missed its check: for six elements, differences between mean shifts were 0.32 V off, where 0.25 was allowed and predicting no change gives 0.44. That supports a large change's direction, and not its size. The other quantities are unchecked. No measured shift was compared for Ra.", "limits": "There is no silicon channel, gate metal or fixed charge, and the layer was put at the interface by hand. The potentials have no explicit long-range electrostatics. PET-MAD's energies favour large dipoles more than r²SCAN's do, so it probably exaggerates differences between layers. The slab's free faces can set its gap. The melt's height is fixed by an assumed volume for each oxide, which the added thickness mostly repeats.", "note": "This is one small glass. Its step scatters from glass to glass by 0.6 to 1.2 V, depending on the layer, so only the mean of many is a prediction. A state's shares are as the DFT code divides it among the atoms, and another division would give other shares.", "zero_of_the_shifts": "The blank only adds HfO₂ to HfO₂, which should shift nothing, yet its vacuum step lies 0.26 ± 0.05 V from that of the stack with no layer, for an unknown cause. So the zero of these shifts is unsure by about that much, and those from the blank were mostly more negative than the measured ones.", "threshold_shift_of_all_cells_V": {"mean": -1.057, "standard_error": 0.083, "cells": 127, "mean_from_the_stack_with_no_layer": -0.793}, "r2SCAN": {"vacuum_step_hafnia_less_silica_eV": -0.06, "slab_gap_eV": 3.666, "highest_filled_state_shares": {"O": 0.92, "Si": 0.0, "Hf": 0.03, "Ra": 0.04}, "lowest_empty_state_shares": {"O": 0.6, "Si": 0.21, "Hf": 0.01, "Ra": 0.18}, "threshold_shift_V": -1.362, "largest_force_left_eV_per_angstrom": 0.086, "dopants": {"Ra": {"effective_coordination_number": 5.44, "oxygen_bond_angstrom": 2.774, "share_of_its_oxygens_on_Si": 0.53, "share_of_its_oxygens_on_Hf": 0.53}}, "Si_O_Si_bridges": 42, "oxygens_on_one_Si": 11, "O_O_bonds": 0}, "structure_from_the_learned_potentials": {"cell_angstrom": [10.5, 10.5, 30.0], "elements": "O O Si O O O O O O Si Si O Si Si Si O O O Si O O O Si O O O Si Si O O Si O O O Si O Si O O Si O O O O O Si O Si O Si Si O O Si Si Si O O O O O Si O O O O Si Si O O O O Hf Hf O Hf O O Hf O Hf O O Hf Hf O Hf O Hf O O O O O O Hf O O O O O Hf O Hf O O Hf Hf O O Hf O O O O O O O O O Hf O O O O Hf O O Hf Hf Hf O O Hf O Hf Hf O O O O O Hf O O O Ra Ra Ra Ra O Ra Ra O Ra O O Ra O O", "tags": "1000010001111101010001000001111010010001110111011001110010010001001010101112121211112221212222111111221111212121222121221211221211112222222211221111111111111111", "positions_angstrom": [[5.254, 4.482, 10.073], [2.27, 1.735, 8.295], [4.449, 5.534, 6.097], [8.019, 7.15, 5.105], [8.524, 3.012, 6.329], [0.641, 2.989, 10.455], [5.318, 6.712, 5.357], [0.569, 9.319, 8.545], [6.514, 10.289, 7.595], [2.738, 0.723, 9.501], [1.859, 9.094, 11.14], [5.658, 8.632, 9.518], [0.117, 6.25, 16.266], [3.659, 1.809, 12.054], [6.81, 8.898, 8.413], [3.766, 4.04, 14.599], [5.598, 1.404, 5.732], [8.321, 9.055, 9.051], [6.651, 0.181, 5.997], [6.735, 7.722, 7.303], [9.37, 0.597, 7.748], [2.744, 3.129, 11.975], [8.494, 4.187, 7.442], [1.124, 5.967, 8.22], [9.398, 8.479, 6.796], [2.342, 7.92, 7.074], [1.857, 1.486, 6.707], [9.632, 3.034, 9.958], [3.861, 1.329, 10.502], [0.646, 4.429, 12.782], [5.114, 3.68, 13.791], [7.057, 4.287, 8.142], [5.053, 6.844, 11.312], [2.818, 5.676, 6.003], [5.484, 4.293, 8.487], [3.488, 8.852, 11.18], [4.62, 2.615, 6.23], [8.17, 0.663, 5.56], [8.886, 5.684, 7.026], [4.434, 7.889, 10.25], [1.388, 9.115, 12.692], [5.453, 4.85, 12.709], [1.88, 10.378, 6.475], [3.387, 7.025, 9.347], [8.499, 2.697, 10.917], [1.883, 6.48, 9.613], [4.791, 5.529, 7.693], [1.448, 3.954, 11.511], [3.264, 8.982, 14.552], [1.972, 9.331, 7.709], [1.638, 6.504, 6.754], [4.983, 2.278, 12.863], [9.545, 5.948, 15.113], [5.91, 5.447, 11.236], [9.27, 1.555, 6.425], [6.573, 7.714, 5.683], [1.208, 7.73, 10.479], [0.367, 1.914, 6.148], [4.869, 4.063, 5.498], [6.339, 3.391, 14.785], [4.868, 2.918, 7.831], [9.285, 6.987, 6.143], [3.149, 9.836, 8.701], [7.459, 5.634, 11.173], [9.59, 3.572, 8.47], [6.321, 9.27, 5.21], [2.226, 9.988, 13.85], [9.541, 9.507, 8.052], [1.597, 0.094, 10.533], [3.066, 2.214, 5.91], [1.957, 5.242, 10.644], [0.346, 6.641, 5.752], [4.994, 4.328, 20.77], [8.438, 4.164, 20.8], [1.549, 0.386, 19.152], [3.168, 0.693, 23.358], [8.826, 8.043, 19.629], [8.418, 9.785, 22.879], [4.789, 9.658, 20.65], [6.667, 7.38, 24.892], [10.172, 1.664, 19.285], [1.697, 6.246, 15.832], [1.73, 5.66, 19.215], [6.633, 1.714, 19.319], [10.168, 5.941, 23.369], [3.164, 4.566, 24.843], [8.422, 3.276, 24.466], [8.353, 0.318, 19.258], [4.92, 8.528, 24.463], [10.164, 0.135, 21.091], [1.42, 7.057, 23.077], [4.917, 1.811, 23.072], [4.919, 7.059, 23.074], [3.166, 9.817, 24.826], [2.99, 0.694, 13.01], [8.234, 9.595, 20.798], [10.188, 3.067, 20.985], [3.144, 2.059, 17.202], [6.6, 0.423, 21.149], [3.179, 8.466, 21.338], [10.167, 7.379, 24.892], [3.168, 5.94, 23.369], [3.162, 0.51, 21.152], [1.414, 4.226, 20.745], [5.01, 3.133, 18.997], [1.34, 2.946, 19.078], [6.667, 5.943, 23.366], [3.169, 1.827, 19.276], [10.172, 2.126, 24.886], [6.671, 3.122, 20.929], [8.418, 8.53, 24.464], [4.865, 5.895, 19.372], [8.423, 4.535, 22.886], [1.422, 1.81, 23.067], [1.414, 9.782, 22.879], [8.392, 5.522, 19.273], [6.67, 9.822, 24.835], [6.465, 8.479, 20.561], [4.924, 9.783, 22.88], [10.173, 4.569, 24.843], [1.538, 9.727, 20.814], [3.168, 2.123, 24.892], [10.388, 7.638, 17.179], [3.197, 5.621, 21.334], [4.914, 4.533, 22.887], [4.918, 3.276, 24.467], [6.864, 6.944, 17.491], [6.669, 4.569, 24.837], [3.091, 7.06, 19.94], [6.801, 6.85, 19.406], [10.252, 6.568, 19.147], [6.699, 5.646, 21.222], [8.417, 7.06, 23.075], [10.17, 0.691, 23.359], [6.668, 2.129, 24.888], [1.418, 8.526, 24.464], [6.668, 0.694, 23.36], [3.171, 7.377, 24.895], [10.168, 9.82, 24.834], [8.42, 1.81, 23.072], [4.848, 0.536, 19.138], [3.212, 3.187, 20.812], [1.421, 3.275, 24.465], [1.418, 4.531, 22.884], [10.266, 5.686, 21.075], [6.821, 1.426, 17.331], [8.509, 9.642, 16.962], [2.193, 9.107, 17.08], [2.736, 6.455, 13.471], [8.538, 4.437, 13.059], [1.191, 8.092, 19.664], [1.025, 2.571, 15.701], [3.609, 4.798, 17.18], [10.089, 1.31, 17.335], [7.799, 4.461, 16.875], [4.099, 8.496, 18.961], [8.447, 2.876, 19.121], [5.012, 1.064, 15.804], [1.249, 0.144, 14.933], [10.339, 5.174, 17.488]]}, "structure_after_r2SCAN": {"cell_angstrom": [10.5, 10.5, 30.0], "elements": "O O Si O O O O O O Si Si O Si Si Si O O O Si O O O Si O O O Si Si O O Si O O O Si O Si O O Si O O O O O Si O Si O Si Si O O Si Si Si O O O O O Si O O O O Si Si O O O O Hf Hf O Hf O O Hf O Hf O O Hf Hf O Hf O Hf O O O O O O Hf O O O O O Hf O Hf O O Hf Hf O O Hf O O O O O O O O O Hf O O O O Hf O O Hf Hf Hf O O Hf O Hf Hf O O O O O Hf O O O Ra Ra Ra Ra O Ra Ra O Ra O O Ra O O", "tags": "1000010001111101010001000001111010010001110111011001110010010001001010101112121211112221212222111111221111212121222121221211221211112222222211221111111111111111", "positions_angstrom": [[5.272, 4.45, 10.067], [2.27, 1.735, 8.295], [4.449, 5.534, 6.097], [8.019, 7.15, 5.105], [8.524, 3.012, 6.329], [0.678, 3.014, 10.42], [5.318, 6.712, 5.357], [0.569, 9.319, 8.545], [6.514, 10.289, 7.595], [2.715, 0.702, 9.527], [1.927, 9.035, 11.201], [5.696, 8.603, 9.538], [0.32, 5.972, 16.445], [3.669, 1.774, 12.083], [6.81, 8.898, 8.413], [4.036, 3.885, 14.655], [5.598, 1.404, 5.732], [8.32, 9.062, 9.037], [6.651, 0.181, 5.997], [6.735, 7.722, 7.303], [9.37, 0.597, 7.748], [2.751, 3.098, 12.01], [8.494, 4.187, 7.442], [1.124, 5.967, 8.22], [9.398, 8.479, 6.796], [2.342, 7.92, 7.074], [1.857, 1.486, 6.707], [9.651, 3.072, 9.984], [3.839, 1.31, 10.511], [0.72, 4.62, 12.635], [5.326, 3.54, 13.76], [7.057, 4.287, 8.142], [5.029, 6.762, 11.325], [2.818, 5.676, 6.003], [5.484, 4.293, 8.487], [3.555, 8.831, 11.177], [4.62, 2.615, 6.23], [8.17, 0.663, 5.56], [8.886, 5.684, 7.026], [4.471, 7.841, 10.271], [1.498, 9.01, 12.756], [5.613, 4.767, 12.708], [1.88, 10.378, 6.475], [3.437, 7.054, 9.287], [8.524, 2.763, 10.959], [1.958, 6.462, 9.603], [4.791, 5.529, 7.693], [1.527, 3.974, 11.455], [3.414, 9.011, 14.624], [1.972, 9.331, 7.709], [1.638, 6.504, 6.754], [5.056, 2.191, 12.803], [9.819, 5.771, 15.215], [5.965, 5.407, 11.229], [9.27, 1.555, 6.425], [6.573, 7.714, 5.683], [1.279, 7.684, 10.489], [0.367, 1.914, 6.148], [4.869, 4.063, 5.498], [6.611, 3.22, 14.667], [4.868, 2.918, 7.831], [9.285, 6.987, 6.143], [3.149, 9.836, 8.701], [7.487, 5.706, 11.063], [9.59, 3.572, 8.47], [6.321, 9.27, 5.21], [2.294, 9.936, 13.921], [9.541, 9.507, 8.052], [1.608, 0.022, 10.562], [3.066, 2.214, 5.91], [2.15, 5.166, 10.524], [0.346, 6.641, 5.752], [5.068, 3.766, 20.944], [8.568, 3.592, 20.971], [1.7, -0.133, 19.412], [3.268, 0.079, 23.555], [8.83, 7.442, 19.769], [8.517, 9.17, 23.076], [4.872, 9.105, 20.843], [6.766, 6.765, 25.09], [10.29, 1.059, 19.541], [1.918, 6.061, 16.09], [1.801, 5.105, 19.406], [6.732, 1.189, 19.438], [10.267, 5.326, 23.566], [3.263, 3.952, 25.04], [8.521, 2.662, 24.663], [8.385, -0.26, 19.424], [5.019, 7.913, 24.66], [10.25, -0.459, 21.272], [1.519, 6.442, 23.274], [5.016, 1.197, 23.27], [5.018, 6.444, 23.272], [3.265, 9.202, 25.023], [3.029, 0.645, 13.036], [8.281, 9.015, 20.956], [10.31, 2.481, 21.211], [3.308, 1.431, 17.369], [6.704, -0.179, 21.385], [3.282, 7.88, 21.58], [10.266, 6.764, 25.089], [3.268, 5.325, 23.566], [3.279, -0.069, 21.399], [1.519, 3.671, 20.913], [5.125, 2.684, 19.14], [1.403, 2.398, 19.233], [6.767, 5.329, 23.563], [3.303, 1.317, 19.378], [10.271, 1.512, 25.083], [6.769, 2.563, 21.079], [8.518, 7.916, 24.661], [4.924, 5.428, 19.726], [8.522, 3.921, 23.083], [1.522, 1.196, 23.264], [1.513, 9.168, 23.076], [8.541, 4.918, 19.401], [6.77, 9.208, 25.032], [6.517, 7.91, 20.653], [5.023, 9.169, 23.077], [10.272, 3.954, 25.041], [1.658, 9.162, 21.02], [3.268, 1.509, 25.09], [10.47, 7.265, 17.439], [3.225, 5.038, 21.546], [5.013, 3.918, 23.084], [5.017, 2.661, 24.665], [6.618, 5.945, 17.684], [6.768, 3.955, 25.034], [3.131, 6.519, 20.153], [6.94, 6.213, 19.598], [10.357, 6.046, 19.291], [6.852, 5.073, 21.395], [8.516, 6.445, 23.272], [10.269, 0.077, 23.556], [6.767, 1.515, 25.086], [1.518, 7.912, 24.661], [6.767, 0.079, 23.558], [3.27, 6.762, 25.092], [10.267, 9.206, 25.031], [8.519, 1.196, 23.27], [4.972, 0.043, 19.391], [3.315, 2.626, 20.964], [1.52, 2.661, 24.662], [1.518, 3.917, 23.081], [10.343, 5.102, 21.266], [6.899, 1.033, 17.441], [8.614, 9.288, 17.048], [2.178, 8.907, 17.192], [2.815, 6.283, 13.632], [8.636, 4.669, 13.131], [1.223, 7.536, 19.941], [1.191, 2.367, 16.287], [4.251, 4.666, 17.251], [10.258, 0.672, 17.599], [8.069, 3.738, 17.014], [4.053, 8.016, 19.162], [8.6, 2.296, 19.328], [5.113, 0.805, 15.644], [1.279, 0.04, 14.98], [10.498, 4.783, 17.551]]}, "run_times": ["melt and quench of 2 cells with the learned potential PET-MAD, 64 runs (160 atoms): 1,939 to 7,159 s each on 4 vCPUs (AMD EPYC, Intel Xeon).", "r²SCAN relaxation, 127 runs (160 atoms): 325 to 2,593 s each on 16 vCPUs (AMD EPYC, Intel Xeon).", "HSE06 single point, 4 runs (160 atoms): 514 to 801 s each on 16 vCPUs (AMD EPYC, Intel Xeon)."]}